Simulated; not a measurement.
{"property": "core-level binding energies and their shifts (XPS)", "surface": "hydroxylated α-Al₂O₃(1-102), with 4.1 terminal OH and 4.1 bridging OH per nm²", "species": "HfCl4 (hafnium tetrachloride), adsorbed whole. Its Hf is bonded to 3 O of the surface; 2 of its Cl are each bonded to 1 Al of the surface. It accepts 3 hydrogen bonds. Within the slab 1 O–H bond opened and 1 O–H bond formed.", "structure_from": "r²SCAN+rVV10 in our DFT code relaxed it, after a search with a learned potential. It's a structure in which the adsorbate stays whole, but not the lowest.", "series": ["Core levels after adsorption of the compounds MCl4 on hydroxylated α-Al₂O₃(1-102), with 4.1 terminal OH and 4.1 bridging OH per nm², changing the central atom M", "Core levels after adsorption of HfCl4 on hydroxylated Al₂O₃, changing its form and face", "Core levels after adsorption of HfCl4 on α-Al₂O₃(1-102), changing how the surface is ended"], "slab": "The slab was cut from the bulk crystal, with 3 layers of five planes, of which the lowest is held. Water was split on it, at places that were sought with the learned potential PET-MAD and ranked in r²SCAN+rVV10. Its back has the same ending, which is held too. Here its cell has 20 H, 100 O, 60 Al, Hf and 4 Cl in all, on 1.22 nm², which makes 0.82 of the added species per nm². The clean face is metastable, as a rearranged form of a slab of 180 atoms lies about 0.3 eV lower in r²SCAN+rVV10.", "definition": "A binding energy is the energy that takes one electron out of that atom's core shell, with the other electrons relaxed and the nuclei held, as in the main line of an X-ray photoelectron spectrum (XPS). It counts from the clean face's vacuum level, with the substrate's own lines held where they are on the clean face, as spectra are aligned in practice. A measured spectrum counts from the sample's Fermi level, and so lies several eV lower, so it's the distances between the lines here, the substrate's included, that compare with one. A shift is this line less the other, so that a positive one is a higher binding energy. Its initial-state part is the change in the depth of the shell's Kohn–Sham level without a hole, and its final-state part is the rest, which is negative where the hole is better screened. Satellites, multiplets and vibrations are left out.", "method": "Plane-wave PAW DFT in VASP 6.6.1, in r²SCAN, HSE06 and PBEsol, all on that one structure, with a cutoff of 450 eV, real-space projectors, Gaussian smearing of 0.05 eV, the Γ point, and the Coulomb kernel cut off across the vacuum. The PAW files are H, O, Al_GW, Hf_sv_GW and Cl_GW. Each energy is the difference of two self-consistent total energies, with and without the hole (ΔSCF). The hole is spherical and has no spin, and the rest of the core is frozen. The runs have no spin. The electron leaves the slab. Our own classical correction turns the thin slab, with a hole in every cell, into a thick solid with one hole. It treats the hole as a charge in a layered dielectric (after Komsa and Pasquarello, Phys. Rev. Lett. 110, 095505, 2013), whose permittivity is the slab's own answer to a field in r²SCAN. With a hole the bands' fillings are held, with few or no empty bands, so VASP's warnings of too few bands and of their order are expected. The energy is minimised until a step gains under 3 meV, or for at most 16 steps (twice, if those still gain over 30), in PBEsol from the ground state's orbitals, and then in each other functional from the last one's. That aims at the state which grows out of the ground state, though where the hole pulls an empty level down, electrons can drift into it. Charges are Bader's, from critic2, and count the hole's own. They're only a rough guide to a shift, since a hole makes its atom's basin swell, and the border between two atoms of one element moves easily. So a species' gain of Bader electrons overstates what the hole draws from the slab, most of all where its atom is bonded to the surface. A bond here is a distance within about 0.4 Å of the sum of two covalent radii.", "scale": "The calculation gives only differences, so each functional is made to match one measured line of each element, which no shift depends on: Hf 4f7/2 at 14.2 eV from the Fermi level in hafnium (as given by the X-Ray Data Booklet), with HSE06 made to match r²SCAN on HfCl4 gas instead; Cl 2p3/2 at 207.39 eV in HCl gas (as given by Beach, 1985); Al 2p3/2 at 72.7 eV from the Fermi level in aluminium (as given by Preobrajenski et al., 2021), with HSE06 made to match r²SCAN on AlCl3 gas instead; O 1s at 539.9 eV in H2O gas (as given by Ozaki et al., 2016). ", "known_errors": "Our lab check was on OH, water and small molecules on oxides, half of them on TiO₂. r²SCAN missed 14 measured shifts between two lines of one element in one sample by 0.30 eV on average, or 11% of their mean size (HSE06 by 0.31 eV and PBEsol by 0.29 eV), and by 1.1 at most, and had the right sign in 14 of the 14 of 0.2 eV or more. It missed 4 distances between lines of unlike elements by 0.34 eV on average, or 0.16% (HSE06 by 0.26 eV and PBEsol by 0.53 eV), and by 0.5 at most. That met our own marks. It had no case like this one, with such a species on this sort of substrate, so these values' errors may be larger. A transition metal's own line in a compound is less sure: r²SCAN missed 6 measured shifts of Ti, Cr, Fe and Co between gases by 0.45 eV on average, or 18% (HSE06 by 0.30 eV). The scale of Hf and Al is set in a metallic crystal, and carries over to other materials less well. On such scales r²SCAN's binding energies of gases were off from measurements by -0.1 to +0.1 eV for Sn, -1.2 to -0.3 eV for Ti, -1.1 to -0.3 eV for Cr, +0.3 to +0.4 eV for Fe and +0.2 to +0.9 eV for Co (at most 0.3%), and no other element was tested. A distance between such a line and another element's has that error too, and shifts between like compounds should be surer. On the molecules by which we chose the PAW files, r²SCAN's shifts differed on average from those of all-electron PySCF, whose whole core relaxes, by 0.04 eV for Hf (2%; 3 molecules; 0.25 eV in the final-state part alone), 0.09 eV for Cl (3%; 7 molecules; 0.03 eV in the final-state part alone), 0.15 eV for Al (6%; 6 molecules; 0.09 eV in the final-state part alone) and 0.03 eV for O (2%; 8 molecules; 0.05 eV in the final-state part alone). In tests on a few insulators and semiconductors, a line moved by 0.03 eV on average and 0.16 at most with the holes twice as far apart, at the same coverage (21 holes, in PBEsol); by 0.03 eV on average and 0.10 at most with a thicker slab (9 holes, in PBEsol); by 0.01 eV on average and 0.08 at most with a finer k-mesh (15 holes, in PBEsol); by 0.03 eV on average and 0.13 at most with a cutoff of 600 eV and exact projectors (9 holes, in r²SCAN). Between our thin slabs of one compound, the distance of the substrate's own lines from each other varies by up to about 0.4 eV (0.7 in SrTiO₃). No shift of a surface species from a free molecule was checked against measurements, and such a one also has the error of the face's vacuum level. The lines are for this coverage, and include the field of the species in the other cells. In three PBEsol tests outside metals, a quarter of the coverage moved a line by 0.14 to 0.37 eV, or 14 to 27% of the species' change to the vacuum level. A line also depends on its structure: bonds 0.02 Å shorter moved one molecule's Hf 4f by 0.22 eV.", "substrate": {"about": "Its own lines are of a hole on one atom near the clean slab's middle, which is only 6 Å under its outermost atoms, moved by their initial-state shifts to the mean of that element's atoms there.", "binding_energy_eV": {"Al 2p3/2": {"r²SCAN": 78.97, "HSE06": 78.89, "PBEsol": 78.68}, "O 1s": {"r²SCAN": 535.82, "HSE06": 535.76, "PBEsol": 535.87}}, "electronic_permittivity_in_the_slab's_middle_in_r²SCAN": 3.1, "change_of_the_vacuum_level_from_the_clean_face's_in_r²SCAN_eV": 1.17}, "lines": [{"line": "Hf 4f7/2", "atom": "Hf1", "which_is": "Hf in HfCl4, bonded to 4 Cl, and to 3 O of the surface", "atoms_like_it_with_itself": 1, "bond_lengths_ang": {"Cl": [2.41, 2.49, 2.57, 2.61], "surface O": [2.18, 2.19, 2.21]}, "height_over_the_clean_face's_outermost_heavy_atom_ang": 0.5, "binding_energy_eV": {"r²SCAN": 22.07, "HSE06": 22.07, "PBEsol": 21.6}, "shifts": [{"from": "free HfCl4's Hf bonded to 4 Cl", "eV": {"r²SCAN": -2.2, "HSE06": -2.2, "PBEsol": -2.28}, "initial-state_part_in_r²SCAN_eV": -1.1, "final-state_part_in_r²SCAN_eV": -1.1}], "in_r²SCAN": {"bader_charge_without_and_with_the_hole_e": [2.52, 2.55], "species'_gain_of_bader_electrons_with_the_hole": 0.41, "correction_for_the_hole's_images_already_included_eV": 3.01}}, {"line": "Cl 2p3/2", "atom": "Cl2", "which_is": "Cl in HfCl4, bonded to Hf, and to Al of the surface", "atoms_like_it_with_itself": 2, "bond_lengths_ang": {"Hf": [2.61], "surface Al": [2.29]}, "hydrogen_bonds": ["accepted from O, 2.41 Å from the H"], "height_over_the_clean_face's_outermost_heavy_atom_ang": 0.5, "binding_energy_eV": {"r²SCAN": 203.64, "HSE06": 203.64, "PBEsol": 203.65}, "shifts": [{"from": "free HfCl4's Cl bonded to Hf", "eV": {"r²SCAN": -2.49, "HSE06": -2.51, "PBEsol": -2.49}, "initial-state_part_in_r²SCAN_eV": -1.51, "final-state_part_in_r²SCAN_eV": -0.98}], "in_r²SCAN": {"bader_charge_without_and_with_the_hole_e": [-0.74, -0.02], "species'_gain_of_bader_electrons_with_the_hole": 0.19, "range_of_the_like_atoms'_initial-state_shifts_from_this_one_eV": [0.0, 0.15], "correction_for_the_hole's_images_already_included_eV": 2.97}}, {"line": "Cl 2p3/2", "atom": "Cl3", "which_is": "Cl in HfCl4, bonded to Hf", "atoms_like_it_with_itself": 2, "bond_lengths_ang": {"Hf": [2.41]}, "hydrogen_bonds": ["accepted from O, 2.56 Å from the H"], "height_over_the_clean_face's_outermost_heavy_atom_ang": 2.3, "binding_energy_eV": {"r²SCAN": 202.85, "HSE06": 202.84, "PBEsol": 202.89}, "shifts": [{"from": "free HfCl4's Cl bonded to Hf", "eV": {"r²SCAN": -3.28, "HSE06": -3.3, "PBEsol": -3.25}, "initial-state_part_in_r²SCAN_eV": -2.28, "final-state_part_in_r²SCAN_eV": -1.0}], "in_r²SCAN": {"bader_charge_without_and_with_the_hole_e": [-0.65, 0.07], "species'_gain_of_bader_electrons_with_the_hole": 0.21, "range_of_the_like_atoms'_initial-state_shifts_from_this_one_eV": [0.0, 0.2], "correction_for_the_hole's_images_already_included_eV": 3.16}}, {"line": "Al 2p3/2", "atom": "Al4", "which_is": "surface Al bonded to 5 O, and to Cl of the species", "atoms_like_it_with_itself": 2, "bond_lengths_ang": {"O": [1.77, 1.86, 1.96, 1.97, 2.0], "species Cl": [2.29]}, "height_over_the_clean_face's_outermost_heavy_atom_ang": -1.7, "binding_energy_eV": {"r²SCAN": 79.04, "HSE06": 78.98, "PBEsol": 78.73}, "shifts": [{"from": "the substrate's own line", "eV": {"r²SCAN": 0.07, "HSE06": 0.09, "PBEsol": 0.06}, "initial-state_part_in_r²SCAN_eV": 0.04, "final-state_part_in_r²SCAN_eV": 0.03}], "in_r²SCAN": {"bader_charge_without_and_with_the_hole_e": [2.5, 2.89], "range_of_the_like_atoms'_initial-state_shifts_from_this_one_eV": [0.0, 0.14], "correction_for_the_hole's_images_already_included_eV": 2.81}}, {"line": "O 1s", "atom": "O5", "which_is": "surface O bonded to 3 Al, and to Hf of the species", "atoms_like_it_with_itself": 1, "bond_lengths_ang": {"Al": [1.85, 1.91, 2.08], "species Hf": [2.21]}, "height_over_the_clean_face's_outermost_heavy_atom_ang": -1.3, "binding_energy_eV": {"r²SCAN": 535.26, "HSE06": 535.22, "PBEsol": 535.33}, "shifts": [{"from": "the substrate's own line", "eV": {"r²SCAN": -0.56, "HSE06": -0.53, "PBEsol": -0.54}, "initial-state_part_in_r²SCAN_eV": -0.25, "final-state_part_in_r²SCAN_eV": -0.31}], "in_r²SCAN": {"bader_charge_without_and_with_the_hole_e": [-1.58, -0.93], "correction_for_the_hole's_images_already_included_eV": 2.85}}, {"line": "O 1s", "atom": "O6", "which_is": "surface O bonded to 3 Al, and to Hf of the species", "atoms_like_it_with_itself": 1, "bond_lengths_ang": {"Al": [1.89, 1.98, 2.05], "species Hf": [2.19]}, "height_over_the_clean_face's_outermost_heavy_atom_ang": -1.2, "binding_energy_eV": {"r²SCAN": 535.59, "HSE06": 535.55, "PBEsol": 535.64}, "shifts": [{"from": "the substrate's own line", "eV": {"r²SCAN": -0.23, "HSE06": -0.21, "PBEsol": -0.23}, "initial-state_part_in_r²SCAN_eV": 0.16, "final-state_part_in_r²SCAN_eV": -0.39}], "in_r²SCAN": {"bader_charge_without_and_with_the_hole_e": [-1.58, -0.93], "correction_for_the_hole's_images_already_included_eV": 2.86}}, {"line": "O 1s", "atom": "O7", "which_is": "surface O bonded to 2 H and Al", "atoms_like_it_with_itself": 1, "bond_lengths_ang": {"H": [0.97, 0.98], "Al": [1.91]}, "hydrogen_bonds": ["donated to Cl, 2.27 Å from the H"], "height_over_the_clean_face's_outermost_heavy_atom_ang": 0.2, "binding_energy_eV": {"r²SCAN": 539.23, "HSE06": 539.21, "PBEsol": 539.04}, "shifts": [{"from": "the substrate's own line", "eV": {"r²SCAN": 3.41, "HSE06": 3.45, "PBEsol": 3.18}, "initial-state_part_in_r²SCAN_eV": 2.18, "final-state_part_in_r²SCAN_eV": 1.23}], "in_r²SCAN": {"bader_charge_without_and_with_the_hole_e": [-1.42, null], "correction_for_the_hole's_images_already_included_eV": 2.96}}, {"line": "O 1s", "atom": "O8", "which_is": "surface O bonded to H and Al, and to Hf of the species", "atoms_like_it_with_itself": 1, "bond_lengths_ang": {"H": [0.97], "Al": [1.85], "species Hf": [2.18]}, "hydrogen_bonds": ["accepted from O, 2.12 Å from the H"], "height_over_the_clean_face's_outermost_heavy_atom_ang": 0.0, "binding_energy_eV": {"r²SCAN": 536.86, "HSE06": 536.84, "PBEsol": 536.82}, "shifts": [{"from": "the substrate's own line", "eV": {"r²SCAN": 1.04, "HSE06": 1.08, "PBEsol": 0.96}, "initial-state_part_in_r²SCAN_eV": 0.67, "final-state_part_in_r²SCAN_eV": 0.37}], "in_r²SCAN": {"bader_charge_without_and_with_the_hole_e": [-1.45, -0.9], "correction_for_the_hole's_images_already_included_eV": 2.96}}], "agreement_of_the_functionals": {"shifts_whose_sign_they_agree_on": 7, "shifts_whose_sign_they_disagree_on": 0, "other_shifts_within_0.1_eV_of_zero_in_one_or_more": 1, "their_mean_span": "0.08 eV, or 5% of the shifts' mean size"}, "clean_face's_top_atoms'_binding_energies_in_r²SCAN_eV": ["O bonded to H and Al, 0.0 Å deep: 536.35", "Al bonded to 6 O, 1.5 Å deep: 79.19", "O bonded to H and 3 Al, 1.3 Å deep: 537.24", "Al bonded to 5 O, 1.8 Å deep: 79.44", "O bonded to 3 Al, 1.4 Å deep: 534.99", "O bonded to 4 Al, 2.3 Å deep: 535.87", "Al bonded to 6 O, 3.1 Å deep: 79.00", "O bonded to 4 Al, 3.5 Å deep: 535.55", "O bonded to 4 Al, 3.5 Å deep: 536.12"], "structure": {"about": "In Å, with z along the outward normal. The atoms with lines are numbered, and the rest of the species and the slab's nearest atoms follow.", "cell_ang": [[10.798, 0.0, 0.0], [0.674, 11.272, 0.0], [0.0, 0.0, 25.0]], "atoms": ["Hf1 0.00 0.00 0.00", "Cl2 2.54 -0.59 0.00", "Cl3 0.78 1.38 1.82", "Al4 -2.37 2.04 -2.13", "O5 0.34 -1.34 -1.73", "O6 0.81 1.16 -1.67", "O7 2.18 -3.59 -0.27", "O8 -1.90 -0.96 -0.43", "Cl -1.79 1.85 0.08", "Cl 0.03 -2.00 1.48", "H 1.91 -4.46 0.06", "H -1.97 -1.73 0.16", "H 1.64 -2.90 0.16", "O -3.37 3.48 -1.87", "Al -1.46 -1.53 -2.13", "O -0.81 2.81 -2.80", "Al 1.89 -0.31 -2.18", "Al 2.73 -3.75 -2.09", "O -3.84 0.78 -1.79", "O -3.16 1.91 -3.92", "Al 0.96 3.11 -1.96", "O -1.58 0.32 -2.77", "Al -0.08 1.14 -3.51", "Al 0.81 -2.23 -3.54", "H -3.56 0.20 -1.06", "H 4.24 1.09 0.24", "O 1.03 -0.32 -3.91", "H 0.33 3.42 0.34", "O 1.41 2.35 -3.88", "O 2.62 -1.98 -2.78", "O 2.62 -5.60 -1.87", "Al -3.38 0.02 -3.58", "O -0.99 -2.12 -3.94", "Al -4.22 3.40 -3.54"]}, "run_times": ["the ground state of a slab in VASP, in PBEsol and then r²SCAN and then HSE06, with its answer to a field (185 atoms): 2,787 s on 16 vCPUs (AMD EPYC).", "a core hole of a slab in VASP, in PBEsol and then r²SCAN and then HSE06, 8 runs (185 atoms): 1,224 to 2,147 s each on 16 vCPUs (AMD EPYC, Intel Xeon)."]}